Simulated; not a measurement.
{"formula": "ScOF", "space_group": "P4_12_12", "property": "refractive index and optical absorption", "method": {"name": "r²SCAN by independent particles, moved to HSE06's gap, without excitons, local fields, phonons or spin–orbit coupling", "program": "dft", "known_error": "In our tests on 54 crystals with direct gaps over 1.2 eV, it missed the refractive index measured below the gap by 3% on average, while Abbe numbers were about a quarter too high, and absorption near the edge was often only half the measured."}, "notes": ["The onsets share the error of HSE06's gap. In our tests on 19 crystals other than halides to which it gave over 6 eV, HSE06 missed the measured gap, mostly an edge of absorption, by 0.65 eV on average, and was usually too narrow.", "The remaining notes are on the crystal's structure and ground state.", "The gap in r²SCAN is typically 20 to 30% too narrow, by our tests."], "caution": "The crystal's structure or ground state is in some doubt; see the notes after the results.", "structure": {"cell": {"a": 4.867, "c": 6.384}, "sites": [["Sc", "4a", 0.0336, 0.0336, 0], ["O", "4a", 0.3173, 0.3173, 0], ["F", "4a", 0.7031, 0.7031, 0]], "relaxed_in": "r²SCAN", "starting_structure": "a calculated one from the Open Quantum Materials Database"}, "values": {"refractive_index_at_long_wavelengths": 1.77, "electronic_permittivity": 3.13, "refractive_index_at_589_nm": 1.79, "refractive_index_at_589_nm_by_polarisation": {"across c": 1.78, "along c": 1.83}, "birefringence_at_long_wavelengths": 0.053, "birefringence_at_589_nm": 0.055, "abbe_number": 44, "onset_of_direct_absorption_at_1_per_μm_eV": 6.5, "onset_above_band_gap_eV": 0.36, "onset_of_direct_absorption_at_10_per_μm_eV": 6.57, "direct_absorption_at_589_nm_per_μm": 0, "efficiency_of_an_ideal_solar_cell_0.5_μm_thick_by_direct_absorption_percent": 0.0}, "ground_state": {"method": "r²SCAN", "program": "dft", "energy_above_hull_meV_per_atom": 102, "magnetic_order": "none"}, "notes_on_the_results": {"notes": ["Every transition is moved up by 1.32 eV, which makes the least direct gap 6.14 eV, as in HSE06. That is also its band gap.", "The transition across r²SCAN's least direct gap, at Γ, is weak: its Kane energy 2|p|²/m is 0.09 eV, as a mean over polarisations (0.00 across c and 0.26 along c). That is summed over the 2 transitions within about 0.03 eV of the lowest. The first transition at that point whose mean Kane energy is 1 eV or more lies 0.72 eV higher.", "Direct absorption that is under 1 per μm, but can still matter in a thick piece, begins at the least direct gap of 6.14 eV.", "The polarisations' onsets lie close together: their spread, from where one reaches 1 per μm to where all do, is 0.01 eV.", "Up to 13 eV, the mean ε₂, smoothed by 0.1 eV, has peaks of 5.1 at 7.7 eV, 3.5 at 8.9 eV and 4.3 at 10.9 eV.", "The remaining notes are on the crystal's structure and ground state.", "The crystal lies 102 meV per atom above another structure of this formula, one from the Materials Project in space group P2_1/c."]}, "run_times": {"this_property": ["HSE06 single point with band energies (12 atoms, 32 k-points, bands at 2 k-points): 15 s on 16 vCPUs (Intel Xeon).", "r²SCAN single point with independent-particle optics (12 atoms, 96 k-points, 48-point k-mesh for the optics, 103 bands, k·p interpolation between the k-points): 42 s on 4 vCPUs (Intel Xeon).", "r²SCAN single point with independent-particle optics (12 atoms, 96 k-points, 1 k-point for the optics, 43 empty bands): 19 s on 4 vCPUs (Intel Xeon).", "Together these used 8.1 vCPU-minutes."]}}